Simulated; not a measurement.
{"formula": "NaTiVO5", "space_group": "C2/c", "property": "electric field gradients and quadrupole couplings", "method": {"name": "r²SCAN", "program": "dft", "known_error": "In our tests on 74 crystals, 83 quadrupole couplings of various elements lay typically 10% from the measured ones, and within 25% four times in five, though small ones can be far off."}, "notes": ["The gradients are for atoms at rest. Vzz is the tensor's principal value of largest size. A coupling is the size of eQVzz/h, for the isotope's tabulated quadrupole moment Q (Stone, IAEA, INDC(NDS)-0833, 2021). A site's number counts its element's sites in the structure's order.", "The remaining notes are on the crystal's structure and ground state.", "In a chromate or an alkali metal's vanadate, the gap in r²SCAN can be too wide, as four were by 15 to 23% in our tests."], "caution": "Some of these results are doubtful; see the notes after them.", "values": {"sites": {"Na": {"Vzz_1e21_V_per_m2": 1.14, "asymmetry": 0.65, "Vzz_axis": "at 90° to its shortest bond (to O)", "isotope": "23Na", "quadrupole_coupling_size_MHz": 2.87, "highest_NQR_line_MHz": 1.53}, "Ti": {"Vzz_1e21_V_per_m2": -10.9, "asymmetry": 0.14, "isotope": "49Ti", "quadrupole_coupling_size_MHz": 65.2, "highest_NQR_line_MHz": 13.9}, "V": {"Vzz_1e21_V_per_m2": -1.45, "asymmetry": 0.89, "isotope": "51V", "quadrupole_coupling_size_MHz": 1.82, "highest_NQR_line_MHz": 0.357}, "O1": {"Vzz_1e21_V_per_m2": 0.129, "asymmetry": 0.9, "isotope": "17O", "quadrupole_coupling_size_MHz": 0.08, "highest_NQR_line_MHz": 0.022}, "O2": {"Vzz_1e21_V_per_m2": 2.62, "asymmetry": 0.6, "isotope": "17O", "quadrupole_coupling_size_MHz": 1.62, "highest_NQR_line_MHz": 0.458}, "O3": {"Vzz_1e21_V_per_m2": 2.9, "asymmetry": 0.39, "isotope": "17O", "quadrupole_coupling_size_MHz": 1.8, "highest_NQR_line_MHz": 0.524}}}, "structure": {"cell": {"a": 6.831, "b": 8.861, "c": 7.143, "beta": 113.66}, "sites": [["Na", "4e", 0, 0.3205, 0.25], ["Ti", "4a", 0, 0, 0], ["V", "4e", 0, 0.6776, 0.25], ["O", "4e", 0, 0.0608, 0.25], ["O", "8f", 0.0951, 0.2095, 0.6105], ["O", "8f", 0.1947, 0.4383, 0.9094]], "relaxed_in": "r²SCAN", "starting_structure": "a calculated one from the Alexandria database"}, "ground_state": {"method": "r²SCAN", "program": "dft", "energy_above_hull_meV_per_atom": 5, "magnetic_order": "none"}, "notes_on_the_results": {"notes": ["Where the asymmetry is near 1, Vzz's sign and axis say little."]}, "run_times": {"this_property": ["r²SCAN single point with electric field gradients (16 atoms, 245 k-points): 12 s on 16 vCPUs (Intel Xeon)."]}}